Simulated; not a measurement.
{"formula": "BaSi2O5", "space_group": "Pnma", "property": "electronic permittivity and Born charges", "method": {"name": "HSE06 perturbation theory, with the ions held, on the structure from r²SCAN", "program": "dft", "known_error": "In our tests of HSE06 on 19 crystals without moments, the electronic permittivity was typically 2% from the measured one, and at worst 35% too low."}, "notes": ["The indices and the reflectance, at normal incidence, hold well below the gap and above the vibrations, and the polarisability is by Clausius and Mossotti's relation. A single permittivity is a mean over directions, and the single index and the reflectance follow from the mean electronic permittivity. The principal indices are listed lowest first, and the birefringence is their spread.", "Tensors have x along a and y in the plane of a and b, and a Born tensor is that of the atom at its site's listed position, with a row for each direction of the field. An element's sites are numbered in the structure's order.", "The structure's stability wasn't tested in HSE06.", "The remaining notes are on the crystal's structure and ground state.", "A crystal with this formula and space group has been made, but this one began from another, predicted structure, and needn't have the same arrangement of atoms.", "The gap in r²SCAN is typically 20 to 30% too narrow, by our tests."], "caution": "The crystal's structure or ground state is in some doubt; see the notes after the results.", "values": {"electronic_permittivity": 2.5, "refractive_index": 1.58, "principal_refractive_indices": [1.566, 1.582, 1.593], "birefringence": 0.027, "reflectance_below_the_gap": 0.051, "electronic_polarisability_Å3_per_formula_unit": 10.1, "electronic_permittivity_tensor": [[2.5, 0, 0], [0, 2.45, 0], [0, 0, 2.54]], "born_charges_e": [{"site": "Ba", "mean": 2.59, "tensor": [[2.3, 0, -0.06], [0, 2.78, 0], [-0.19, 0, 2.68]]}, {"site": "Si", "mean": 3.03, "tensor": [[3.34, -0.07, -0.07], [-0.12, 2.68, -0.35], [0.22, 0.04, 3.05]]}, {"site": "O1", "mean": -1.76, "tensor": [[-1.37, 0, -0.05], [0, -2.48, 0], [-0.08, 0, -1.44]]}, {"site": "O2", "mean": -1.66, "tensor": [[-2.3, -0.02, -0.64], [-0.01, -1.17, 0.05], [-0.55, 0.04, -1.52]]}, {"site": "O3", "mean": -1.77, "tensor": [[-1.51, 0.06, 0.21], [0.06, -1.66, 0.54], [0.34, 0.4, -2.14]]}]}, "measured": ["Measured: refractive index 1.617 (sanbornite (β, orthorhombic), at 589 nm, single value for biaxial crystal)."], "structure": {"cell": {"a": 5.115, "b": 7.469, "c": 13.249}, "sites": [["Ba", "4c", 0.1933, 0.25, 0.038], ["Si", "8d", 0.1892, 0.0391, 0.3019], ["O", "4c", 0.1532, 0.25, 0.2696], ["O", "8d", 0.1041, 0.0425, 0.7187], ["O", "8d", 0.2186, 0.5205, 0.9154]], "relaxed_in": "r²SCAN", "starting_structure": "a calculated one from the Alexandria database"}, "ground_state": {"method": "r²SCAN", "program": "dft", "energy_above_hull_meV_per_atom": 94, "magnetic_order": "none"}, "notes_on_the_results": {"notes": ["The remaining notes are on the crystal's structure and ground state.", "The crystal lies 94 meV per atom above another structure of this formula, a measured one (COD 9000082) in space group Pnma too but with its atoms arranged differently."]}, "run_times": {"this_property": ["HSE06 single point (32 atoms, 6 k-points): 13 s on 16 vCPUs (AMD EPYC).", "HSE06 DFPT permittivity and Born charges with their ground state (32 atoms, 6 k-points, further k-points of its own for the field's response): 1.9 min on 16 vCPUs (AMD EPYC).", "Together these used 33 vCPU-minutes."]}}